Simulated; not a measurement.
{"formula": "Cs2Fe2P3O8F7", "space_group": "Aea2", "property": "refractive index and optical absorption", "method": {"name": "r²SCAN+U by independent particles, moved to HSE06's gap, without excitons, local fields, phonons or spin–orbit coupling", "program": "dft", "known_error": "We have no test on magnets, and in our tests on 54 other crystals with direct gaps over 1.2 eV, it missed the refractive index measured below the gap by 3% on average."}, "notes": ["In a magnet one shift for all transitions is crude, and those within an ion's own shell, which colour many such crystals, are missing.", "The onsets share the error of HSE06's gap. In our tests on 44 magnetic insulators of 3d metals, HSE06 missed the measured gap, mostly an edge of absorption, by 0.7 eV on average, and was usually too wide.", "Coordinates of k are in the reciprocal axes of the conventional cell.", "The remaining notes are on the crystal's structure and ground state.", "In our tests on oxides, the gap in r²SCAN with a U missed measured ones by 0.5 eV on average, and was about as often too wide as too narrow.", "r²SCAN+U can choose the wrong magnetic order, or give one to a crystal that really has none."], "structure": {"cell": {"a": 11.786, "b": 8.37, "c": 14.15}, "sites": [["Cs", "8b", 0.161, 0.1309, 0], ["Fe", "8b", 0.0653, 0.2856, 0.3115], ["P", "4a", 0, 0, 0.626], ["P", "8b", 0.1704, 0.421, 0.7686], ["O", "8b", 0.0191, 0.3468, 0.1755], ["O", "8b", 0.0892, 0.3146, 0.822], ["O", "8b", 0.1316, 0.0918, 0.2559], ["O", "8b", 0.2098, 0.4103, 0.3049], ["F", "4a", 0, 0, 0.8483], ["F", "8b", 0.0907, 0.2601, 0.441], ["F", "8b", 0.0994, 0.0178, 0.5551], ["F", "8b", 0.1758, 0.356, 0.6637]], "relaxed_in": "r²SCAN+U (U = 2.5 eV on Fe)", "starting_structure": "a calculated one from the Materials Project"}, "values": {"refractive_index_at_long_wavelengths": 1.56, "electronic_permittivity": 2.43, "refractive_index_at_589_nm": 1.58, "refractive_index_at_589_nm_by_polarisation": {"along a": 1.59, "along b": 1.59, "along c": 1.55}, "birefringence_at_long_wavelengths": 0.029, "birefringence_at_589_nm": 0.036, "abbe_number": 37, "onset_of_direct_absorption_at_1_per_μm_eV": 4.21, "onset_above_band_gap_eV": 0.0, "onset_of_direct_absorption_at_10_per_μm_eV": 4.35, "direct_absorption_at_589_nm_per_μm": 0, "efficiency_of_an_ideal_solar_cell_0.5_μm_thick_by_direct_absorption_percent": 0.0}, "ground_state": {"method": "r²SCAN+U", "program": "dft", "energy_above_hull_meV_per_atom": 10, "magnetic_order": "antiferromagnetic"}, "notes_on_the_results": {"notes": ["Every transition is moved up by 1.19 eV, which makes the least direct gap 4.21 eV, as in HSE06. That is also its band gap.", "The transition across r²SCAN+U's least direct gap, at the zone-boundary point k = (0.5, 0, 1), is weak: its Kane energy 2|p|²/m is 0.08 eV, as a mean over polarisations (0.00 along a, 0.24 along b and 0.00 along c). No transition at that point up to 3.0 eV higher has a mean Kane energy of 1 eV.", "Some polarisation reaches 1 per μm at 4.21 eV, and at 5.03 eV all of them do, a spread of 0.82 eV. By axis, it is first reached at 4.27 eV along a, 4.21 eV along b and 5.03 eV along c.", "Up to 11 eV, the mean ε₂, smoothed by 0.1 eV, has 5 peaks, of which the lowest in energy and the most prominent are 0.58 at 4.4 eV, 0.94 at 5.4 eV, 1.5 at 6.1 eV and 0.84 at 8.4 eV."]}, "run_times": {"this_property": ["HSE06 single point with band energies (44 atoms, 12 k-points, bands at 3 k-points, spin-polarised): 96 s on 32 vCPUs (AMD EPYC).", "r²SCAN+U single point with independent-particle optics (44 atoms, 60 k-points, 30-point k-mesh for the optics, 325 bands, k·p interpolation between the k-points, spin-polarised): 5.0 min on 16 vCPUs (AMD EPYC).", "r²SCAN+U single point with independent-particle optics (44 atoms, 60 k-points, 1 k-point for the optics, 92 empty bands, spin-polarised): 3.6 min on 16 vCPUs (AMD EPYC).", "Together these used 3.2 vCPU-hours."]}}